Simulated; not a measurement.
{"formula": "Mg5Ga4Sn", "space_group": "P4/mmm", "property": "plasma frequency and Fermi velocity", "method": {"name": "r²SCAN", "program": "The DFT code and BoltzTraP2 26.3.1", "known_error": "In our tests on 28 metals, its plasma frequencies missed the measured ones by 13% in the median and were mostly too high, most of all in the magnets Fe and FeSn, at 1.7 and 2.6 times the measured."}, "notes": ["BoltzTraP2 interpolated the bands from 4500 irreducible k-points. The sums over the Fermi surface are at 300 K, without spin–orbit coupling. The plasma frequency is Drude's, unscreened. All electrons are taken to have one mean free path λ, which isn't calculated. Correlations that make electrons heavier are left out."], "caution": "The crystal's structure or ground state is in some doubt; see the notes after the results.", "values": {"plasma_frequency_eV": 9.07, "rms_fermi_velocity_1e5_m_per_s": 13.3, "resistivity_times_mean_free_path_1e-16_ohm_m2": 8.41, "lowest_plasma_frequency_eV": 7.79, "highest_plasma_frequency_eV": 9.65, "resistivity_times_mean_free_path_along_best_axis_1e-16_ohm_m2": 7.69, "resistivity_times_mean_free_path_along_worst_axis_1e-16_ohm_m2": 10.3}, "structure": {"cell": {"a": 3.109, "c": 20.208}, "sites": [["Mg", "1a", 0, 0, 0], ["Mg", "2g", 0, 0, 0.1936], ["Mg", "2g", 0, 0, 0.3843], ["Ga", "2h", 0.5, 0.5, 0.0966], ["Ga", "2h", 0.5, 0.5, 0.2902], ["Sn", "1d", 0.5, 0.5, 0.5]], "relaxed_in": "r²SCAN", "starting_structure": "a calculated one from the Alexandria database"}, "ground_state": {"method": "r²SCAN", "program": "dft", "energy_above_hull_meV_per_atom": 84, "magnetic_order": "none"}, "notes_on_the_results": {"notes": ["The plasma frequency is 9.65 eV in the ab plane and 7.79 along c, with a root mean square of 9.07. On their own k-mesh, these sums have 0.35 states per eV and atom at the Fermi level.", "The resistivity times λ is 7.69 × 10⁻¹⁶ Ω m² in the ab plane and 10.3 along c, with a harmonic mean of 8.41.", "The remaining notes are on the crystal's structure and ground state.", "The crystal's relaxation moved far from the starting structure."]}, "run_times": {"this_property": ["r²SCAN single point with band energies (10 atoms, 242 k-points, bands at 63 k-points): 16 s on 4 vCPUs (AMD EPYC).", "r²SCAN single point with band energies, 12 runs (10 atoms, 242 k-points): from 9 s (bands at 126 k-points) to 41 s (bands at 1,771 k-points) on 16 vCPUs, summing to 4.6 min.", "BoltzTraP2, band interpolation and Boltzmann transport, 5 runs (10 atoms): from 25 s (10 bands, 126 irreducible k-points) to 51 s (10 bands, 1,771 irreducible k-points) on 4 vCPUs (AMD EPYC), summing to 2.7 min.", "BoltzTraP2, band interpolation and Boltzmann transport (10 atoms, 10 bands, 4,500 irreducible k-points): 1.9 min on 32 vCPUs (AMD EPYC).", "Together these used 2.4 vCPU-hours."]}}